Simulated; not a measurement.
{"formula": "BiRh2Te2", "space_group": "P6_3/mmc", "property": "band gap", "method": {"name": "HSE06, without phonons or spin–orbit coupling, but for the values that name the coupling", "program": "dft", "known_error": "In our tests HSE06 closed several narrow gaps, of up to 0.3 eV, and an optical one of 0.75 eV. A zero can also be false where the real crystal has a lower symmetry."}, "notes": ["The calculation keeps the crystal's symmetry, so it could miss a gap that needs orbitals or charges to order, or atoms to pair."], "values": {"band_gap_eV": 0.0, "band_gap_with_spin_orbit_eV": 0.0}, "structure": {"cell": {"a": 3.995, "c": 16.588}, "sites": [["Bi", "2c", "1/3", "2/3", 0.25], ["Rh", "4e", 0, 0, 0.1607], ["Te", "4f", "1/3", "2/3", 0.5818]], "relaxed_in": "r²SCAN+rVV10", "starting_structure": "a calculated one from the Alexandria database"}, "ground_state": {"method": "r²SCAN+rVV10", "program": "dft", "energy_above_hull_meV_per_atom": 96, "band_gap_eV": 0.0, "band_gap_with_spin_orbit_eV": 0.0, "magnetic_order": "none"}, "notes_on_the_results": {"notes": ["When HSE06 is made self-consistent with spin–orbit coupling, there is still no gap."]}, "run_times": {"this_property": ["HSE06 single point with band energies (10 atoms, 98 k-points, bands at 8 k-points): 32 s on 16 vCPUs (Intel Xeon).", "HSE06 single point (10 atoms, 98 k-points): 24 s on 16 vCPUs (Intel Xeon).", "r²SCAN+SOC single point with band energies (10 atoms, 162 k-points, with a search for the band edges over many further k-points): 22 s on 16 vCPUs (Intel Xeon).", "HSE06+SOC single point with band energies (10 atoms, 98 k-points, bands at 4 k-points): 8.0 min on 32 vCPUs (Intel Xeon).", "r²SCAN single point, 2 runs (10 atoms): 10 s (72 k-points) and 17 s (441 k-points) on 4 vCPUs (Intel Xeon).", "r²SCAN single point with band energies (10 atoms, 300 k-points, bands at 114 k-points): 10 s on 16 vCPUs (Intel Xeon).", "Together these used 4.7 vCPU-hours."]}}